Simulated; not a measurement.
{"formula": "Pt5SnGe", "space_group": "P4/mmm", "property": "plasma frequency and Fermi velocity", "method": {"name": "r²SCAN", "program": "The DFT code and BoltzTraP2 26.3.1", "known_error": "In our tests on 28 metals, its plasma frequencies missed the measured ones by 13% in the median and were mostly too high, most of all in the magnets Fe and FeSn, at 1.7 and 2.6 times the measured."}, "notes": ["BoltzTraP2 interpolated the bands from 175 irreducible k-points. The sums over the Fermi surface are at 300 K, without spin–orbit coupling. The plasma frequency is Drude's, unscreened. All electrons are taken to have one mean free path λ, which isn't calculated. Correlations that make electrons heavier are left out."], "values": {"plasma_frequency_eV": 2.71, "rms_fermi_velocity_1e5_m_per_s": 6.06, "resistivity_times_mean_free_path_1e-16_ohm_m2": 43.7, "lowest_plasma_frequency_eV": 2.64, "highest_plasma_frequency_eV": 2.84, "resistivity_times_mean_free_path_along_best_axis_1e-16_ohm_m2": 42.8, "resistivity_times_mean_free_path_along_worst_axis_1e-16_ohm_m2": 44.2}, "structure": {"cell": {"a": 4.016, "c": 7.106}, "sites": [["Pt", "1a", 0, 0, 0], ["Pt", "4i", 0, 0.5, 0.2858], ["Sn", "1c", 0.5, 0.5, 0], ["Ge", "1b", 0, 0, 0.5]], "relaxed_in": "r²SCAN", "starting_structure": "a calculated one from the Alexandria database"}, "ground_state": {"method": "r²SCAN", "program": "dft", "energy_above_hull_meV_per_atom": 0, "magnetic_order": "none"}, "notes_on_the_results": {"notes": ["The plasma frequency is 2.64 eV in the ab plane and 2.84 along c, with a root mean square of 2.71. On their own k-mesh, these sums have 0.13 states per eV and atom at the Fermi level.", "The resistivity times λ is 44.2 × 10⁻¹⁶ Ω m² in the ab plane and 42.8 along c, with a harmonic mean of 43.7."]}, "run_times": {"this_property": ["r²SCAN single point with band energies, 2 runs (7 atoms, 384 k-points): 13 s (bands at 75 k-points) and 14 s (bands at 175 k-points) on 4 vCPUs (AMD EPYC).", "r²SCAN single point with band energies (7 atoms, 384 k-points, bands at 320 k-points): 11 s on 16 vCPUs (AMD EPYC).", "BoltzTraP2, band interpolation and Boltzmann transport, 2 runs (7 atoms, 5 bands): 6 s (75 irreducible k-points) and 7 s (175 irreducible k-points) on 4 vCPUs (AMD EPYC).", "Together these used 5.6 vCPU-minutes."]}}